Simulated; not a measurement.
{"formula": "Sr3B2S6", "space_group": "C2/c", "property": "relaxed structure and formation energy", "method": {"name": "r²SCAN", "program": "dft", "known_error": "On compounds other than oxides and halides in our tests, it missed measured formation enthalpies by 0.06 eV per atom and volumes by 1.6% on average. Its competing phases and elements may have used any of our builds. Put on one zero, their energies agreed within 0.13 meV per atom in nine of ten, but about one magnetic run in fifty ended in another state."}, "notes": ["A learned potential took the relaxation's first steps, and DFT finished it. No distortion of lower symmetry was looked for, except any that an order of spins or orbitals brings, so the crystal may be unstable against one.", "The hull is built from a list of measured and predicted phases of these elements, in the same method. Most of those were relaxed by a learned potential and then loosely by DFT, which in a few left the potential's cell as it was.", "A label such as Sr1 counts that element's sites, in the structure's order.", "Our list of phases has no other structure of this formula, so none was compared.", "The gap in r²SCAN is typically 20 to 30% too narrow, by our tests."], "structure": {"cell": {"a": 10.241, "b": 6.646, "c": 15.512, "beta": 102.3}, "sites": [["Sr", "4e", 0, 0.0192, 0.25], ["Sr", "8f", 0.1628, 0.4862, 0.5868], ["B", "8f", 0.1386, 0.3967, 0.8649], ["S", "8f", 0.0744, 0.2027, 0.9294], ["S", "8f", 0.111, 0.3416, 0.3923], ["S", "8f", 0.2218, 0.3069, 0.7801]], "relaxed_in": "r²SCAN", "before_relaxation": {"source": "a measured one from the Crystallography Open Database", "space_group": "C2/c", "cell": {"a": 10.187, "b": 6.61, "c": 15.411, "beta": 102.24}, "sites": [["Sr", "4e", 0, 0.0222, 0.25], ["Sr", "8f", 0.1629, 0.4844, 0.5867], ["B", "8f", 0.1387, 0.394, 0.865], ["S", "8f", 0.0749, 0.201, 0.9302], ["S", "8f", 0.1106, 0.341, 0.3925], ["S", "8f", 0.2222, 0.3053, 0.7793]]}}, "values": {"formation_energy_eV_per_atom": -1.614, "energy_above_hull_meV_per_atom": 0, "cohesive_energy_eV_per_atom": 4.84, "band_gap_eV": 2.66, "gap_is_direct": false, "least_direct_gap_eV": 2.7, "density_g_per_cm3": 3.07, "volume_Å3_per_atom": 23.44, "magnetic_order": "none", "dimensions_of_bonding": 3, "is_polar": false, "nearest_neighbours_Å": {"B–S": 1.81, "Sr–S": 3.03}, "neighbours": {"Sr1": "8 S (4 at 3.10, 2 at 3.11 and 2 at 3.20 Å)", "Sr2": "8 S at 3.03 to 3.18 Å", "B": "3 S (1 at 1.81, 1 at 1.83 and 1 at 1.84 Å)", "S1": "1 B at 1.84 Å and 4 Sr at 3.04 to 3.18 Å", "S2": "1 B at 1.83 Å and 4 Sr (1 at 3.10, 2 at 3.11 and 1 at 3.15 Å)", "S3": "1 B at 1.81 Å and 4 Sr at 3.03 to 3.20 Å"}, "shortest_distances_of_other_pairs_Å": {"Sr–B": 3.38, "Sr–Sr": 3.82}, "lowest_mixture_of_other_formulas": [{"formula": "SrB2S4", "space_group": "P2_1/c", "share_of_atoms": 0.636, "formation_energy_eV_per_atom": -1.101, "structure_is_from": "the Materials Project"}, {"formula": "SrS", "space_group": "Fm-3m", "share_of_atoms": 0.364, "formation_energy_eV_per_atom": -2.464, "structure_is_from": "the Materials Project"}], "energy_above_that_mixture_meV_per_atom": -17}, "measured": ["Measured at an unlisted temperature: a = 10.187 Å, b = 6.610 Å, c = 15.411 Å and β = 102.24° (Hammerschmidt et al., Zeitschrift für anorganische und allgemeine Chemie, 2003; COD 1510829). The relaxed volume is 1.7% larger. In the measured cell, the relaxed fractional coordinates put every atom within 0.02 Å of its measured place.", "Measured: volume 23.05 Å³/atom (diffraction)."], "notes_on_the_results": {"notes": ["Through its 8 S, Sr1 shares faces with 2 Sr, edges with 4 Sr and 2 B, and corners with 8 Sr and 4 B. Through its 8 S, Sr2 shares faces with 2 Sr, edges with 4 Sr and 3 B, and corners with 8 Sr and 2 B. Through its 3 S, B shares edges with 4 Sr, and corners with 4 Sr.", "The formation energy is relative to fcc Sr (ferromagnetic in r²SCAN, unlike the real metal; the moments lower that metal by about 8 meV per Sr atom), α-rhombohedral B and orthorhombic S₈.", "The relaxed crystal is itself among the listed phases, one from the Materials Project, and the Materials Project or the COD lists a sample in its space group.", "No moments survive from a start with parallel spins.", "The band gap is indirect, from a point near k = (0.4, 0, −0.63) to a point near k = (0.61, 0, 0.25). At their nearest, the two edges' k-points lie 0.13 Å⁻¹ apart. The least direct gap lies at a point near k = (0.57, 0, −0.45). Here k is in the reciprocal axes of the conventional cell."]}, "run_times": {"relaxation_and_ground_state": ["r²SCAN single point, 2 runs (22 atoms): 9 s (24 k-points, spin-polarised) and 11 s (72 k-points) on 16 vCPUs (AMD EPYC).", "r²SCAN relaxation (22 atoms, 24 k-points, 4 steps): 8 s on 16 vCPUs (AMD EPYC).", "r²SCAN single point with band energies, 2 runs (22 atoms, 24 k-points): 10 s (bands at 43 k-points) and 12 s (bands at 37 k-points) on 16 vCPUs (AMD EPYC).", "Together these used 13 vCPU-minutes."]}}